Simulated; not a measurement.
{"formula": "C4H6NiO6", "space_group": "P2_1/c", "property": "lattice thermal conductivity", "of": {"temperature_K": 600}, "method": {"name": "the phonons' Boltzmann equation with three-phonon, four-phonon and isotope scattering but none by spins, and wave-like tunnelling between branches, on forces from r²SCAN+U+rVV10", "program": "The DFT code, phono3py 4.13 and FourPhonon 1.3, with our own scripts for the force constants", "known_error": "In our tests near 300 K, some in PBEsol, crystals that were too anharmonic for this method or had imaginary modes came out at 0.3 to 4 times the measured value."}, "notes": ["The forces are those of the antiferromagnetic state that was calculated, at 0 K. Heat that the spins carry is left out, and so is their scattering of phonons. That scattering would lower the lattice's part, above all where the spins are disordered. In our test at 300 K, MnF₂, MnO and MnTe, and NiO and Fe₂O₃ with a U, came out at 0.7 to 1.4 times their measured conductivities, but Cr₂O₃ at 3.4 times.", "An element's sites are numbered in the order in which the structure lists them.", "Wavevectors q are in the reciprocal axes of the conventional cell.", "The remaining notes are on the crystal's structure and ground state.", "In our tests on oxides of divalent Mn or Ni, the gap in r²SCAN with a U was mostly too narrow, by up to 1.8 eV.", "r²SCAN+U+rVV10 can choose the wrong magnetic order, or give one to a crystal that really has none."], "caution": "Some of these results are doubtful; see the notes after them.", "structure": {"cell": {"a": 4.978, "b": 6.894, "c": 8.951, "beta": 108.45}, "sites": [["Ni", "2a", 0, 0, 0], ["H", "4e", 0.2088, 0, 0.4163], ["H", "4e", 0.3472, 0.1851, 0.3234], ["H", "4e", 0.4695, 0.198, 0.0668], ["C", "4e", 0.0985, 0.7026, 0.2162], ["C", "4e", 0.1988, 0.1548, 0.3879], ["O", "4e", 0.1984, 0.617, 0.3473], ["O", "4e", 0.239, 0.6739, 0.6691], ["O", "4e", 0.265, 0.2332, 0.0289]], "relaxed_in": "r²SCAN+U+rVV10 (U = 2.4 eV on Ni)", "starting_structure": "a measured one from the Crystallography Open Database"}, "values": {"conductivity_W_per_m_K": null}, "ground_state": {"method": "r²SCAN+U+rVV10", "program": "dft", "energy_above_hull_meV_per_atom": 146, "magnetic_order": "antiferromagnetic"}, "notes_on_the_results": {"notes": ["The conductivity isn't settled, since the calculation gives its phonons a mean width of 42.6% of their frequencies, counting none as over 100%, which is too wide for the method, whose limit is 8%. That width may be the method's error, since the crystal has stiff bonds, with phonons up to 3248 cm⁻¹, and where such bonds swing, as in a molecular ion, this method can overstate four-phonon scattering. Without four-phonon scattering, whose calculated rates are unsure once they are so high, the mean width would be 3.4%. The fitted force constants give no imaginary phonon.", "Much of the heat would pass by tunnelling between modes, which this method overestimates in a crystal of weakly bound layers, chains or molecules. The solution itself came to 2.40 W/(m K), as a mean over directions. That and the figures below may be far off, and count as no values. In our tests, crystals that were too anharmonic mostly came out at 0.4 to 0.9 times their measured conductivities, but CuI at 4 times. The force constants were fitted to the forces in 70 randomly displaced supercells, with Born charges found by perturbation theory with PBEsol+U, on the crystal as relaxed in that, with a U of 6.2 eV on Ni.", "By direction, the solution came to 2.41 W/(m K) along a, 2.64 along b and 2.42 along c, and its principal values are 1.88, 2.64 and 2.69. The lowest lies 35° from the normal to b and c. The lowest isn't settled, since much of it is tunnelling between modes, which this method overestimates across weakly bound layers or chains.", "The heat capacity is 3.20 MJ/(m³ K). In displacements as large as classical thermal motion's, the cubic forces are 19% of the harmonic ones. The strongest bonds set that figure, which says little of a loosely held atom. Over all the modes, most of which carry little heat, the phonons' widths are on average 42.6% of their frequencies, and would be 3.4% without four-phonon scattering. Four-phonon collisions make 49% of the scattering of those that carry the heat.", "Half of the heat is carried by phonons below 43 cm⁻¹, and nine tenths below 219, in a spectrum that reaches 3248 and whose widest gap runs from 1659 to 3026. Half is carried by free paths of over 4.7 nm, in modes that hold 0.41% of the heat capacity. Half is carried by phonons that are faster than 3.3 km/s, and half by those that live longer than 1.3 ps. These medians follow whichever modes still carry the heat, so more scattering can raise them.", "By frequency, in steps of 100 cm⁻¹ from zero, the shares of the heat are 86, 3, 1, 1, 2 and 2%, with 4% above 600. By branch, counted from the lowest at each wavevector, the first 6 carry 25, 43, 16, 3, 1 and 0%, and the other 96 together 13%.", "These are the 8 modes with the largest shares of the heat on this mesh of 175 wavevectors, each with its number of equivalent wavevectors, its frequency, speed and lifetime, and their joint share: branch 2 at q = (0, 1/5, 1/5), ×4, 34 cm⁻¹, 4.1 km/s, 5.2 ps, 11.8%; branch 2 at q = (0, 0, 1/5), ×2, 31 cm⁻¹, 4.0 km/s, 5.8 ps, 5.7%; branch 1 at q = (0, 0, 1/5), ×2, 26 cm⁻¹, 3.5 km/s, 6.2 ps, 4.7%; branch 2 at q = (1/7, 1/5, −1/5), ×4, 44 cm⁻¹, 4.4 km/s, 1.3 ps, 3.3%; branch 1 at q = (0, 1/5, 0), ×2, 16 cm⁻¹, 1.8 km/s, 11 ps, 3.0%; branch 3 at q = (1/7, 0, −1/5), ×2, 40 cm⁻¹, 4.4 km/s, 1.9 ps, 2.9%; branch 3 at q = (0, 0, 1/5), ×2, 40 cm⁻¹, 4.8 km/s, 1.7 ps, 2.5%; branch 2 at q = (1/7, 0, 0), ×2, 23 cm⁻¹, 2.2 km/s, 6.0 ps, 2.4%. The modes nearest Γ also stand for the longer waves that the mesh misses, so their shares, and those of the lowest frequencies, depend on the mesh. The four-phonon rates are sampled at random, so the lifetime and share of a mode that is scattered mostly that way can be far off.", "It would be 37% higher without four-phonon scattering, the same with one isotope of each element, and the same by relaxation times. Tunnelling between modes gives 84% of it, or 2.0 W/(m K), which is left out of the shares of the heat above. Our own correction for the longest sound waves, which phono3py's mesh samples poorly, gives 3% of the conductivity. In grains of 100 nm, whose walls scatter every phonon, it is 2.37 W/(m K), or 99% as much. That includes 2.0 W/(m K) of tunnelling, which was calculated again with the walls' scattering added to the modes' widths. Of the heat in those grains, tunnelling aside, half is carried below 43 cm⁻¹ and nine tenths below 324, and the lowest three branches carry 82%. Tunnelling isn't calculated again for the mean values without four-phonon scattering and with one isotope of each element, but is held at 2.0 W/(m K).", "By the fitted force constants, the lowest optical mode at Γ is 97 cm⁻¹, moving the atoms mostly along a, with 51% of its kinetic energy on Ni and 41% on O (21% on O3 and 13% on O1); and the lowest mode of the waves that double the cell, at q = (0, 1/2, 1/2), is 42 cm⁻¹, with 47% of its kinetic energy on O (17% on O2 and 16% on O3), 35% on Ni and 15% on C. A mode can be low because its atoms are heavy, so these shares needn't show which atom is held most loosely.", "At 600 K its phonons are strongly damped. Heat then also shifts their frequencies, which is left out, and can change the value by a third or more. The widths and the four-phonon share may be too high, and the conductivity too low, since the crystal has stiff bonds, with phonons up to 3248 cm⁻¹, and where such bonds swing, as in a molecular ion, this method can overstate four-phonon scattering. Hydrogen's zero-point motion is large, and its effect on the force constants is left out. In our test, r²SCAN gave LiH 1.5 times its measured conductivity, and NaH 3 times a pressed pellet's.", "A separate calculation of its harmonic spectrum, by frozen waves, found no imaginary mode at its own wavevectors.", "The remaining notes are on the crystal's structure and ground state.", "Its volume ends 10% smaller and its cell's b ends 10% shorter than in the measured structure from which it began. The calculation leaves out thermal and zero-point expansion."]}, "run_times": {"this_property": ["Drawing of randomly displaced supercells: 5 s on 4 vCPUs (Intel Xeon).", "r²SCAN+U+rVV10 single point, 74 runs (spin-polarised): from 11 s (102 atoms, 4 k-points) to 44 s (170 atoms, 6 k-points) on 16 vCPUs (AMD EPYC), summing to 28 min.", "PBEsol+U single point (34 atoms, 36 k-points, spin-polarised): 10 s on 16 vCPUs (AMD EPYC).", "PBEsol+U relaxation, 3 runs (34 atoms, spin-polarised): from 12 s (36 k-points, 2 steps) to 35 s (36 k-points, 15 steps) on 16 vCPUs (AMD EPYC), summing to 77 s.", "PBEsol+U single point with band energies, 2 runs (34 atoms, 144 k-points, spin-polarised): 26 s (bands at 14 k-points) and 39 s (bands at 113 k-points) on 16 vCPUs (AMD EPYC).", "PBEsol+U DFPT permittivity and Born charges with their ground state (34 atoms, 36 k-points, further k-points of its own for the field's response, spin-polarised): 54 s on 16 vCPUs (AMD EPYC).", "phono3py and FourPhonon, phonon Boltzmann transport with three-phonon scattering and randomly sampled four-phonon processes, after a fit of force constants to given forces (34 atoms, 175 three-phonon q-points): 13 min on 16 vCPUs (AMD EPYC).", "Together these used 12 vCPU-hours."]}}